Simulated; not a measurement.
{"formula": "Na2CaOsCl8", "space_group": "P2/m", "property": "electric field gradients and quadrupole couplings", "method": {"name": "r²SCAN+rVV10", "program": "dft", "known_error": "These runs use the DFT code's usual PAW data, as the ground state did."}, "notes": ["The gradients are for atoms at rest. Vzz is the tensor's principal value of largest size. A coupling is the size of eQVzz/h, for the isotope's tabulated quadrupole moment Q (Stone, IAEA, INDC(NDS)-0833, 2021). A site's number counts its element's sites in the structure's order.", "Spin–orbit coupling is left out, which can move the gradients at and beside Os. In our tests it moved some heavy elements' by next to nothing, and Bi's in Bi₂Se₃ by over half.", "We haven't compared a gradient at Os with measurement, so the known error doesn't cover it.", "The gradients are those of the magnetic state, whose order, uneven filling of the orbitals or slight distortion can give a site a gradient or an asymmetry that the structure's symmetry forbids. Where it makes a site's atoms differ, the largest is given. An NQR line leaves out the hyperfine field of that order, which would split it.", "The gradient at Os depends on how its open d shell is filled, which spin–orbit coupling, left out here, can change. In our tests on four salts of Fe with nearly degenerate d orbitals, the splittings were mostly 1.6 to 3 times too large.", "The remaining notes are on the crystal's structure and ground state.", "Without a U, the gap in r²SCAN+rVV10 of a compound with moments on an open d shell can be several times too narrow.", "With spin–orbit coupling a gap in r²SCAN+rVV10 is usually too narrow, so it needn't be nearer the real one than the gap without.", "The magnetic orders were compared without spin–orbit coupling, which is strong on Os, and can change which is lowest.", "r²SCAN+rVV10 can choose the wrong magnetic order, or give one to a crystal that really has none."], "caution": "The crystal's structure or ground state is in some doubt; see the notes after the results.", "values": {"sites": {"Na": {"Vzz_1e21_V_per_m2": 0.56, "asymmetry": 0.49, "isotope": "23Na", "quadrupole_coupling_size_MHz": 1.41, "highest_NQR_line_MHz": 0.734}, "Ca": {"Vzz_1e21_V_per_m2": -4.68, "asymmetry": 0.73, "isotope": "43Ca", "quadrupole_coupling_size_MHz": 4.62, "highest_NQR_line_MHz": 0.933}, "Os": {"Vzz_1e21_V_per_m2": 31.7, "asymmetry": 0.07, "Vzz_axis": "towards a neighbouring Cl", "isotope": "189Os", "quadrupole_coupling_size_MHz": 658, "highest_NQR_line_MHz": 329}, "Cl1": {"Vzz_1e21_V_per_m2": -1.95, "asymmetry": 0.73, "isotope": "35Cl", "quadrupole_coupling_size_MHz": 3.85, "highest_NQR_line_MHz": 2.09}, "Cl2": {"Vzz_1e21_V_per_m2": 18.2, "asymmetry": 0.07, "isotope": "35Cl", "quadrupole_coupling_size_MHz": 35.9, "highest_NQR_line_MHz": 18.0}, "Cl3": {"Vzz_1e21_V_per_m2": 18.0, "asymmetry": 0.1, "isotope": "35Cl", "quadrupole_coupling_size_MHz": 35.6, "highest_NQR_line_MHz": 17.8}}}, "structure": {"cell": {"a": 6.023, "b": 7.914, "c": 6.277, "beta": 90.96}, "sites": [["Na", "2i", 0, 0.2489, 0], ["Ca", "1g", 0.5, 0, 0.5], ["Os", "1h", 0.5, 0.5, 0.5], ["Cl", "2m", 0.2359, 0, 0.1672], ["Cl", "2n", 0.2836, 0.5, 0.1927], ["Cl", "4o", 0.2729, 0.2879, 0.6451]], "relaxed_in": "r²SCAN+rVV10", "starting_structure": "a calculated one from the Alexandria database"}, "ground_state": {"method": "r²SCAN+rVV10", "program": "dft", "energy_above_hull_meV_per_atom": 62, "magnetic_order": "antiferromagnetic"}, "notes_on_the_results": {"notes": ["By Löwdin's projections in the DFT code, Os's d orbitals hold 6.36 electrons, and dxy + dx²−y² − (dxz + dyz)/2 − dz² is +0.62, with z along the axis of Vzz. These counts move charge from anions to cations, so they compare only between sites with like neighbours, and to about 0.03 electron. A positive imbalance makes Vzz more positive, but uneven p orbitals, which aren't counted, often outweigh it.", "The remaining notes are on the crystal's structure and ground state.", "By the formula's charges, its Os has four 5d electrons, and in an octahedron spin–orbit coupling usually leaves such an ion with no moment (J = 0). So the real crystal may well have no moments on Os, and no order of them. In our tests K₂OsBr₆ and Ba₂YIrO₆ kept their moments even with the coupling, though both are really non-magnetic (Warzanowski et al., doi:10.1103/PhysRevB.108.125120, 2023; and Hammerath et al., arXiv:1707.06027, 2017)."]}, "run_times": {"this_property": ["r²SCAN+rVV10 single point with electric field gradients (24 atoms, 72 k-points, spin-polarised): 16 s on 16 vCPUs (Intel Xeon).", "r²SCAN+rVV10 single point (24 atoms, 72 k-points, spin-polarised): 84 s on 16 vCPUs (Intel Xeon).", "Together these used 27 vCPU-minutes."]}}